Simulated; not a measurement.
{"formula": "LaCu0.125Ga0.875O3", "space_group": "R-3c", "property": "random alloy", "of": {"alloy": "LaCu1-xGaxO3", "x": 0.875}, "method": {"name": "r²SCAN on a special quasirandom cell of 80 atoms, at 0 K and without the entropy of mixing; the gap is HSE06's without spin–orbit coupling, from that cell's highest filled level to its lowest empty one", "program": "The DFT code, and icet 4.0 for the arrangement", "known_error": "In our tests on nine magnetic oxides of copper, HSE06's gap was always wider than the measured one, by 1.4 eV on average."}, "notes": ["The gap is that of one small arrangement, whose outermost levels may lie on a few atoms, so it can differ in a larger cell.", "In our tests two codes' mixing energies differed by up to 1.3 meV per atom, which here would be 0.06 eV in the interaction parameter.", "Without a U, r²SCAN's gap in a compound with moments on an open d shell can be several times too narrow, or missing.", "HSE06 can hold up the moments of an open d shell, and open a false gap in a compound that is really a metal, or make a real gap far too wide.", "r²SCAN can choose the wrong magnetic order for an end member, or give one to a crystal that really has none.", "The cell holds only 2 Cu atoms, so it is a rough stand-in for a random alloy.", "The distances are means over each shared site's 6 nearest atoms.", "The formation energy is relative to double hcp La, fcc Cu, α-Ga and O₂ molecules."], "values": {"band_gap_eV": 2.68, "mixing_energy_meV_per_atom": 7.4, "interaction_parameter_eV_per_shared_site": 0.339, "formation_energy_eV_per_atom": -2.87, "net_spin_moment_μB_per_atom": 0.0, "mean_sizes_of_spin_moments_in_atomic_spheres_μB": {"Cu": 0.95}, "density_g_per_cm3": 7.22, "volume_Å3_per_atom": 11.77, "volume_above_vegards_law_percent": 0.2, "mean_nearest_neighbour_distances_Å": {"Cu–O": 1.98, "Ga–O": 1.97}}, "structure": {"cell": {"a": 5.53, "c": 13.333}, "sites": [["La", "6a", 0, 0, 0.25], [{"Cu": 0.125, "Ga": 0.875}, "6b", 0, 0, 0], ["O", "18e", 0.4394, 0, 0.25]], "relaxed_in": "r²SCAN", "starting_structure": "one between the relaxed LaCuO3 and LaGaO3, both begun in the structure of LaCuO3, which is a measured one from the Crystallography Open Database"}, "ground_state": {"method": "r²SCAN", "program": "dft", "energy_above_hull_meV_per_atom": 7}, "notes_on_the_results": {"notes": ["The cell's spins were started in the antiferromagnetic order that was found for LaCuO3. No other start was tried, so a lower state may exist, and a real alloy's spins may be disordered. The mixing energy is taken from each end member's own lowest state, which for LaGaO3 has no moments.", "The structure is the supercell's average, in LaCuO3's symmetry, and the atoms lie up to 0.07 Å from its sites. A learned potential took the relaxation's first steps, and DFT finished it."]}, "run_times": {"this_property": ["r²SCAN single point, 9 runs: from 8 s (10 atoms, 108 k-points, spin-polarised) to 42 s (20 atoms, 108 k-points, spin-polarised, light settings) on 4 vCPUs (AMD EPYC), summing to 2.2 min.", "r²SCAN single point, 3 runs (20 atoms, 108 k-points, spin-polarised, light settings): 10 to 15 s each on 16 vCPUs (AMD EPYC), summing to 36 s.", "r²SCAN relaxation, 4 runs (10 atoms): from 6 s (196 k-points, spin-polarised, 5 steps) to 10 s (7×7×7 k-mesh, spin-polarised, 5 steps) on 16 vCPUs (AMD EPYC), summing to 30 s.", "r²SCAN single point with band energies, 2 runs (10 atoms, 7×7×7 k-mesh, spin-polarised): 7 s (bands at 25 k-points) and 9 s (bands at 177 k-points) on 16 vCPUs (AMD EPYC).", "The learned potential PET-MAD, first guess at the structure, which DFT may not use (10 atoms): 12 s on 4 vCPUs (AMD EPYC).", "r²SCAN single point, 2 runs (10 atoms): 9 s (80 k-points, spin-polarised) and 9 s (7×7×7 k-mesh) on 4 vCPUs (AMD EPYC).", "r²SCAN single point (80 atoms, 48 k-points, spin-polarised): 4.0 min on 16 vCPUs (AMD EPYC).", "r²SCAN relaxation (10 atoms, 80 k-points, 5 steps): 10 s on 4 vCPUs (AMD EPYC).", "r²SCAN relaxation (80 atoms, 3×3×3 k-mesh, spin-polarised, 5 steps): 3.6 min on 16 vCPUs (AMD EPYC).", "r²SCAN single point with band energies, 2 runs (10 atoms, 80 k-points): 7 s (bands at 15 k-points) and 9 s (bands at 61 k-points) on 4 vCPUs (AMD EPYC).", "r²SCAN single point with band energies, 2 runs (80 atoms, 48 k-points, spin-polarised): 5.0 min (bands at 37 k-points) and 5.1 min (bands at 28 k-points) on 16 vCPUs (AMD EPYC).", "The learned potential PET-OMat, relaxations of the shaken end members, with the choice of their supercell (80 atoms): 47 s on 4 vCPUs (AMD EPYC).", "icet and the learned potential PET-OMat, search for a special quasirandom structure, and its relaxation to start DFT from (80 atoms): 38 s on 4 vCPUs (AMD EPYC).", "HSE06 single point with band energies (80 atoms, 8 k-points, bands at 2 k-points, spin-polarised): 3.9 min on 32 vCPUs (AMD EPYC).", "Together these used 7.5 vCPU-hours.", "Its runs, timed or not, include those on its pure end members."]}}